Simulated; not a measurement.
{"formula": "Sr2MnSn2O8", "space_group": "C2/m", "property": "magnetic ground state among collinear orders", "method": {"name": "r²SCAN+U (U = 1.7 eV on Mn)", "program": "dft", "known_error": "On oxides and halides with a U in our tests, it told rightly whether a magnet has a net moment or is an antiferromagnet in 158 of 184, missed measured ordered moments by 0.3 μB on average, and gave an order to 10 of 11 that really have none. Its competing phases and elements may have used one too. Put on one zero, their energies agreed within 0.13 meV per atom in nine of ten, but about one magnetic run in fifty ended in another state."}, "notes": ["The moments are spins alone, and a site's is that within a sphere whose radius is about 0.4 of its atom's shortest bond.", "A label such as O1 counts that element's sites, in the structure's order.", "The values with spin–orbit coupling rest on a further run, with no atom moved and the spins started along c. All the others leave it out.", "In our tests on oxides, the gap in r²SCAN with a U missed measured ones by 0.5 eV on average, and was about as often too wide as too narrow."], "caution": "Some of these results are doubtful; see the notes after them.", "values": {"magnetic_order": "antiferromagnetic", "kind_of_order_is_decided_in_this_method": true, "net_moment_μB_per_formula_unit": 0.0, "site_moments_μB": {"Mn": [2.68, -2.68], "O1": [0.04, -0.04]}, "with_spin_orbit": {"sizes_of_spin_moments_μB": {"Mn": 2.68}}, "without_it_on_the_same_k_points": {"sizes_of_spin_moments_μB": {"Mn": 2.68}}, "list_of_orders": [{"order": "the ground state's order (spins opposed in all of the Mn–Mn pairs at 5.10 Å, all at 6.43 Å and half at 6.71 Å)", "energy_meV_per_magnetic_atom": -5.1}, {"order": "spins opposed in all of the Mn–Mn pairs at 5.10 Å, none at 6.43 Å and none at 6.71 Å", "energy_meV_per_magnetic_atom": -4.8}, {"order": "spins opposed in all of the Mn–Mn pairs at 5.10 Å, none at 6.43 Å and all at 6.71 Å", "energy_meV_per_magnetic_atom": -4.8}, {"order": "spins opposed in none of the Mn–Mn pairs at 5.10 Å, all at 6.43 Å and half at 6.71 Å", "energy_meV_per_magnetic_atom": -0.1}, {"order": "parallel spins", "energy_meV_per_magnetic_atom": 0}]}, "structure": {"cell": {"a": 11.774, "b": 6.432, "c": 5.103, "beta": 109.74}, "sites": [["Sr", "4i", 0.2796, 0, 0.8483], ["Mn", "2a", 0, 0, 0], ["Sn", "4h", 0, 0.2589, 0.5], ["O", "4i", 0.094, 0, 0.3918], ["O", "4i", 0.3873, 0, 0.5127], ["O", "8j", 0.0976, 0.2068, 0.9085]], "relaxed_in": "r²SCAN+U (U = 1.7 eV on Mn)", "starting_structure": "a calculated one from the Open Quantum Materials Database"}, "ground_state": {"method": "r²SCAN+U", "program": "dft", "energy_above_hull_meV_per_atom": 26}, "notes_on_the_results": {"notes": ["By their coarse meshes of k-points, the list's energies can be several meV off.", "Spins are opposed in all of the Mn–Mn pairs at 5.10 Å and in all at 6.43 Å. The spins form alternating (1 1 −1) layers, 4.0 Å apart.", "This is the lowest state found from seven collinear starts. The list's distances and energies, per Mn, are from rougher runs with fewer k-points, on the structure relaxed from parallel spins. With the full k-points, and relaxed only where that promised a gain, this state lies 5.1 meV per Mn below parallel spins. Relaxing this order promised next to no gain, so its structure is the one to which the parallel start relaxed. The list leaves out further states, from 0.0 up."]}}